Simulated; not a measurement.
{"formula": "ZnGa4As4S", "space_group": "R3m", "property": "Raman spectrum", "method": {"name": "harmonic modes at Γ, from force constants, Born charges and Raman tensors by perturbation theory in r²SCAN, with Placzek's formula for a powder's areas at 532 nm and 300 K, off resonance", "program": "The DFT code, with our own scripts for the modes, their symmetries and their areas", "known_error": "In our tests on 40 insulators, half of 110 measured Raman lines were met within 1.4%, and nine in ten within 7%; the line of largest area was the one that is measured strongest in 8 of 10 crystals (whose spectra we took from memory), and no efficiency was set against a measured one."}, "notes": ["Strongest means of largest area. Widths aren't calculated, and a narrow line may stand taller.", "Only a few kinds of bond are examined in naming a mode's motion, so it may also stretch others.", "Stability away from Γ wasn't calculated."], "caution": "Some of these results are doubtful; see the notes after them.", "structure": {"cell": {"a": 3.977, "c": 48.6}, "sites": [["Zn", "3a", 0, 0, 0], ["Ga", "3a", 0, 0, 0.1994], ["Ga", "3a", 0, 0, 0.3978], ["Ga", "3a", 0, 0, 0.6003], ["Ga", "3a", 0, 0, 0.7985], ["As", "3a", 0, 0, 0.1486], ["As", "3a", 0, 0, 0.5496], ["As", "3a", 0, 0, 0.7477], ["As", "3a", 0, 0, 0.9505], ["S", "3a", 0, 0, 0.3501]], "relaxed_in": "r²SCAN", "starting_structure": "a calculated one, made by putting other elements into a structure from the Materials Project or the Crystallography Open Database and relaxing it with the learned potential PET-OMat"}, "values": {"lines_allowed_by_symmetry": 18, "strongest_line_cm-1": 273, "strongest_line_percent_of_area": 22, "strongest_line_efficiency_1e-9_per_cm_per_sr": 1200, "total_efficiency_1e-9_per_cm_per_sr": 5700, "lines": [{"frequency_cm-1": 45, "symmetry": "E", "area_percent_of_strongest": null, "kinetic_energy_and_motion": "As 50%, Ga 49%"}, {"frequency_cm-1": 49, "symmetry": "E", "area_percent_of_strongest": null, "kinetic_energy_and_motion": "As 36%, Ga 36%, Zn 21%"}, {"frequency_cm-1": 62, "symmetry": "E", "area_percent_of_strongest": "<1", "kinetic_energy_and_motion": "Ga 51%, As 49%"}, {"frequency_cm-1": 65, "symmetry": "E", "area_percent_of_strongest": 2, "kinetic_energy_and_motion": "Zn 45%, Ga 22%, As 22%"}, {"frequency_cm-1": 103, "symmetry": "A1", "area_percent_of_strongest": 28, "kinetic_energy_and_motion": "As 50%, Ga 42%"}, {"frequency_cm-1": 112, "symmetry": "A1", "area_percent_of_strongest": "<1", "kinetic_energy_and_motion": "Ga 39%, As 35%, Zn 17%"}, {"frequency_cm-1": 183, "symmetry": "A1", "area_percent_of_strongest": 31, "kinetic_energy_and_motion": "As 40%, Ga 36%, Zn 21%"}, {"frequency_cm-1": 198, "symmetry": "A1", "area_percent_of_strongest": 2, "kinetic_energy_and_motion": "Ga 69%, As 20%"}, {"frequency_cm-1": 218, "symmetry": "E", "area_percent_of_strongest": 30, "kinetic_energy_and_motion": "S 75%, Zn 23%"}, {"frequency_cm-1": 243, "symmetry": "A1", "area_percent_of_strongest": 16, "kinetic_energy_and_motion": "As 56%, Ga 25%, Zn 18%"}, {"frequency_cm-1": 255, "symmetry": "A1", "area_percent_of_strongest": 14, "kinetic_energy_and_motion": "As 55%, Ga 34%"}, {"frequency_cm-1": 265, "symmetry": "E", "area_percent_of_strongest": 35, "kinetic_energy_and_motion": "As 50%, Ga 49%"}, {"frequency_cm-1": 265, "symmetry": "A1", "area_percent_of_strongest": 37, "kinetic_energy_and_motion": "Ga 50%, As 47%"}, {"frequency_cm-1": 266, "symmetry": "E", "area_percent_of_strongest": 8, "kinetic_energy_and_motion": "As 51%, Ga 49%"}, {"frequency_cm-1": 269, "symmetry": "E", "area_percent_of_strongest": 54, "kinetic_energy_and_motion": "Ga 50%, As 49%"}, {"frequency_cm-1": 273, "symmetry": "E", "area_percent_of_strongest": 100, "kinetic_energy_and_motion": "Ga 51%, As 48%"}, {"frequency_cm-1": 275, "symmetry": "A1", "area_percent_of_strongest": 26, "kinetic_energy_and_motion": "As 50%, Ga 40%"}, {"frequency_cm-1": 344, "symmetry": "A1", "area_percent_of_strongest": 75, "kinetic_energy_and_motion": "S 73%, Ga 24%; stretches Ga–S"}], "optical_modes_by_where_symmetry_allows_them": {"Raman and infrared": "9A1 + 9E"}, "mean_electronic_permittivity": 10.08}, "ground_state": {"method": "r²SCAN", "program": "dft", "energy_above_hull_meV_per_atom": 22, "magnetic_order": "none"}, "notes_on_the_results": {"notes": ["Its lines under 50 cm⁻¹ aren't counted among the strongest, in the shares or in the efficiencies. They lie close to the laser's own line, and their areas go nearly as the inverse square of an unsure frequency. As calculated, and in percent of the strongest line above 50 cm⁻¹, those areas are under 1 at 45 and 14 at 49 cm⁻¹.", "The line at 344 cm⁻¹ is 75% as strong as the strongest, so the calculation's error could make them change places.", "For the three strongest lines above 50 cm⁻¹, the sites with at least 15% of the kinetic energy are: As3 (30%) and Ga2 (30%) in the E line at 273 cm⁻¹; S (73%) and Ga2 (22%) in the A1 line at 344 cm⁻¹; Ga1 (26%), As2 (26%), Ga2 (16%) and As3 (15%) in the E line at 269 cm⁻¹. An element's sites are numbered in the structure's order.", "With a least direct gap of only 1.04 eV in r²SCAN, the Raman strengths are rough, and in our test a gap of 1.2 eV gave ZnO the wrong strongest line. They grow fast as a gap narrows, so any error in the gap shows in them, and a laser of 2.33 eV that is near the real gap, or above it, gives other strengths, by resonance.", "Polar modes are given at their transverse frequencies, with only the Raman area that is scattered within about 15 cm⁻¹ of those. Their longitudinal and oblique waves scatter at other frequencies, up to 360 cm⁻¹, and are left out of the lines, the total and the shares.", "The remaining notes are on the crystal's structure and ground state.", "At its size, the gap in r²SCAN is typically 20 to 40% too narrow, by our tests, and can be under half the real one."]}, "run_times": {"this_property": ["r²SCAN DFPT Γ-point phonons, permittivity and Born charges with their ground state (10 atoms, 121 k-points, 484-point k-mesh for the density and further k-points of its own for the field's response): 3.0 min on 16 vCPUs (AMD EPYC).", "r²SCAN DFPT Raman tensors and χ⁽²⁾ with their ground state (10 atoms, 49 k-points, 1,323-point k-mesh for the density and further k-points of its own for the field's response): 16 min on 16 vCPUs (AMD EPYC).", "Together these used 5.1 vCPU-hours."]}}